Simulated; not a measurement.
{"formula": "PrBO3", "space_group": "Pnma", "property": "point defect", "of": {"defect": "B vacancy"}, "method": {"name": "HSE06 supercell at one k-point, with the atoms held where r²SCAN left them after a search in PBEsol, and corrected for its size", "program": "VASP 6.6.1, with our DFT code for the band gap and the permittivities, and pydefect 0.10.1 for the correction"}, "notes": ["Charges from +3 to −3 were calculated, in a supercell of 80 atoms whose images lie 10.1 Å apart. There, at one mean-value k-point, away from Γ, VASP relaxed 39 defect structures with PBEsol, and then, with r²SCAN, the best at each charge that the defect held. A relaxation stops, often at its first step in the second functional, once it is predicted to gain under 4 meV more in the first or 8 meV in the second, and that gain is counted. One that runs out of steps may have up to 50 meV left. The size correction (after Kumagai and Oba) uses a static permittivity of 11.2 to 14.6 by axis.", "At a charge of −1 or above, the vacancy's holes can bond the anions around it in many ways. So further starting structures brought those anions together, or moved one towards the empty site. The most promising new structures, if any, were also relaxed in r²SCAN, and count where it finds them clearly lower. A still lower one isn't ruled out. A real Pr ion may take a hole itself, and turn tetravalent, so a state or level that has holes on other atoms may not be real.", "Only the nearest neighbours are listed, so longer bonds may be left out.", "The remaining notes are on the crystal's structure and ground state.", "Pr is calculated as trivalent, with its 4f electrons held in the core, so their moment and levels are left out. Its PAW file is pslibrary's, regenerated with an added f projector that was set by agreement with VASP.", "Pr's filled 4f level can really lie above the anions' bands, and narrow the gap greatly.", "The gap in r²SCAN is usually too narrow, unless a real 4f level lies inside it."], "caution": "Some of these results are doubtful; see the notes after them.", "structure": {"cell": {"a": 5.799, "b": 5.074, "c": 8.178}, "sites": [["Pr", "4c", 0.2428, 0.25, 0.0846], ["B", "4c", 0.0837, 0.25, 0.7384], ["O", "4c", 0.0992, 0.25, 0.5717], ["O", "8d", 0.0878, 0.0167, 0.8234]], "relaxed_in": "r²SCAN", "starting_structure": "a calculated one from the Materials Project"}, "values": {"host_band_gap_eV": 6.34, "stable_charges": [2, 1, -1, -3], "transition_levels": [{"charges": "+2/+1", "above_valence_band_eV": 0.82, "below_conduction_band_eV": 5.52}, {"charges": "+1/-1", "above_valence_band_eV": 2.3, "below_conduction_band_eV": 4.04}, {"charges": "-1/-3", "above_valence_band_eV": 2.84, "below_conduction_band_eV": 3.51}]}, "ground_state": {"method": "r²SCAN", "program": "our DFT code", "energy_above_hull_meV_per_atom": 0, "magnetic_order_without_4f_moments": "none"}, "notes_on_the_results": {"notes": ["VASP then ran HSE06 on six of the defect's structures and on the perfect cell, with the atoms held. Those are the states that were stable in r²SCAN or might become so, and the hybrid hasn't tested any other charge. The valence-band top is the perfect cell's highest level, moved by r²SCAN's step from its k-point to the true top, and the gap of 6.3 eV is HSE06's by our DFT code. The 4f electrons of Pr are held in the core, so any band edge, level or trapping that they would bring is left out.", "As the Fermi level rises through the gap, the defect's charge goes from +2 to +1, then −1, then −3. (+2/+1) lies 0.82 eV above the valence-band top and 5.52 eV below the conduction-band bottom. (+1/−1) lies 2.30 eV above the valence-band top and 4.04 eV below the conduction-band bottom. It takes more than one electron at once (negative U), and there the charge 0 lies 0.47 eV higher. (−1/−3) lies 2.84 eV above the valence-band top and 3.51 eV below the conduction-band bottom. It takes more than one electron at once (negative U), and there the charge −2 lies 0.23 eV higher.", "Counting from the valence-band top, the study from r²SCAN's energies, in the same gap, has (+2/+1) at 0.78 eV; (+1/−1) at 2.28 eV; (−1/−2) at 2.78 eV; (−2/−3) at 2.94 eV.", "At a charge of −3, its 3 nearest O (at first 1.37 Å away) move about 0.3 Å outwards. At a charge of −1, its 3 nearest O (at first 1.37 Å away) move by up to 0.4 Å outwards and 0.3 Å inwards, and two O have formed a bond of 1.50 Å. At a charge of +1, one O atom nearby moves 1.1 Å, into the empty site, and then has 2 O at 1.45 Å. At a charge of +2, with one unpaired electron and 96% of the atoms' spin on three O, one O atom nearby moves 1.2 Å, into the empty site, and then has 2 O at 1.35 Å.", "At a charge of +2, HSE06 leaves a force of 1.4 eV/Å, net of any in the perfect cell, on an atom, so that state might gain up to some tenths of an eV by relaxing.", "HSE06 often makes so wide a gap too narrow, by a few tenths of an eV or, in the widest, by over 2 eV, so levels may lie further from one edge or both than is given, and one just inside the true gap may be missed.", "The remaining notes are on the crystal's structure and ground state.", "Only estimates put some other structures of this formula higher, so one may still be lower. They rest on stored DFT results in VASP's r²SCAN, shifted by a fit to the scale of our DFT code's r²SCAN. Only the shift depends on structures that a learned potential relaxed."], "on_the_method": {"known_error": "This sort of defect wasn't checked systematically, but donors' levels deeper than 0.1 eV were 0.3 eV from measured ones on average, and anion vacancies' 0.5 eV."}}, "run_times": {"this_property": ["Our DFT code, r²SCAN single point (20 atoms, 36 k-points): 9 s on 4 vCPUs (AMD EPYC).", "Our DFT code, HSE06 single point with band energies (20 atoms, 24 k-points, bands at 1 k-point): 40 s on 16 vCPUs (AMD EPYC).", "Our DFT code, r²SCAN single point with band energies (20 atoms, 90 k-points, bands at 4 k-points): 12 s on 4 vCPUs (AMD EPYC).", "Our DFT code, r²SCAN DFPT Γ-point phonons, permittivity and Born charges with their ground state (20 atoms, 36 k-points, 144-point k-mesh for the field's response in a reduced basis): 3.3 min on 16 vCPUs (AMD EPYC).", "pydefect, finite-size charge corrections, 47 runs: 2 to 4 s each on 4 vCPUs (AMD EPYC), summing to 1.9 min.", "Its runs, timed or not, include those on the perfect crystal, and the semilocal search for the defect's structures."]}}